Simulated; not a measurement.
{"formula": "Na2ZnGe2Se6", "space_group": "I4/mcm", "property": "the band gap in LAK, TASK, mTASK or HLE17, semilocal stand-ins for a hybrid", "method": {"name": "a meta-GGA made for gaps, starting from the crystal as relaxed in r²SCAN+rVV10", "program": "VASP 6.6.1", "settings": {"functional": "TASK"}, "run_in": "TASK", "in_general": "Each meta-GGA is self-consistent on the ground state's structure and magnetic order, without spin–orbit coupling. Against measured gaps, our mean signed errors for s–p semiconductors and for insulators over 4.5 eV were: TASK +0.1 and −0.5 eV, mTASK +0.4 and +0.5, LAK −0.2 and −2.4, HLE17 −0.3 and −1.7, and r²SCAN −0.6 and −2.5. All were low for oxides with empty d shells, and TASK averaged −0.7 in oxides and fluorides. VASP gives the levels, and our own scripts find the band edges. Any check in GPAW calls Libxc through a wrapper of our own for LAK and HLE17, and makes some of its PAW files afresh."}, "values": {"band_gap_in_TASK_in_eV": 2.14, "excess_of_the_least_direct_gap_over_the_band_gap_in_TASK_in_eV": 0.19}, "structure": {"cell": {"a": 7.745, "c": 18.72}, "sites": [["Na", "8f", 0, 0, 0.1163], ["Zn", "4b", 0, 0.5, 0.25], ["Ge", "8g", 0, 0.5, 0.0857], ["Se", "8h", 0.164, 0.664, 0], ["Se", "16l", 0.1691, 0.6691, 0.3379]], "relaxed_in": "r²SCAN+rVV10", "starting_structure": "a measured one from the Crystallography Open Database"}, "notes_on_the_results": {"notes": ["Band gap in TASK, by VASP, on the structure that r²SCAN+rVV10 gave: 2.14 eV, indirect, from a point near k = (0.22, 0.22, 0) to the zone-boundary point k = (0, 0, 1). The least direct gap is 2.33 eV, at the zone-boundary point k = (0, 0, 1). Here k is in the reciprocal axes of the conventional cell.", "Band gap in r²SCAN+rVV10 itself, by our DFT code in the ground state: 1.62 eV, indirect, from a point near k = (0.22, 0.22, 0) to the zone-boundary point k = (0, 0, 1)."]}, "run_times": {"this_calculation": ["VASP, TASK ground state and band-edge search (22 atoms, 3×3×3 k-mesh): 11 min on 16 vCPUs (Intel Xeon)."]}}